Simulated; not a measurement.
{"series": "A molecule breaks one of a surface atom's bonds (the etchant: H₂O₂; the proton's relay: none; the surface: Si(110), with one H on each top Si atom; the site: 1; the atom's end groups: (OH); the atom's bonds to the solid: 3; the kind of bond: one to the solid)", "what_changes": "the bond", "about": "These values are gathered from the members' own records, and the series may have further members that aren't given here. A pair of members is compared in the methods that have both. The methods disagree on it if two put it in opposite orders, each by more than any stated margin, and it's otherwise too close to tell if one is within that margin. Signs are counted likewise. A percentage is null where the mean size is within the margin. Agreement between methods doesn't show that they're right.", "quantities": [{"quantity": "the reaction energy, in eV", "methods_and_checks": ["Plane-wave PAW DFT on slabs in VASP 6.6.1, with no zero-point terms. A learned potential proposed the structures, r²SCAN+rVV10 converged them, and any other method is a single point on those. Where 17 saddles from the same search were set against experiments, mostly for small molecules on silicon and metals, r²SCAN+rVV10's energy from the gas was off by 0.38 eV on average (70% of their mean size), and too low in 16. Against seven measured activation energies of eliminations from silanes, halodisilanes and germanes in the gas, r²SCAN+rVV10 with zero-point terms was off by 0.18 eV on average (8%), and missed our mark on the changes between like reactions (0.28 eV off, or about 100% of their mean size). On those molecules ωB97M-V (7%) and CCSD(T) (5%) met our marks. The highest step of one atom's removal didn't predict the measured activation energies of eight whole etches of Si and SiO₂, and missed our mark. Three of those, all by halogens or their atoms, had a stage for which no path to a stable product was found, and the other five were off by 0.8 eV on average (about 80%). These checks, and any counts of repeated searches, are from calculations in our DFT code, another code. The quickest 26 of 28 steps that were searched afresh in both codes had the same sort of outcome, though in one a search found only a part of the path. Their r²SCAN+rVV10 barriers and other energies differed by a mean 0.018 eV (under 2%), and by at most 0.05 eV but for two reaction energies (0.13 and 0.28 eV), whose searches probably found different products. The other 2 weren't compared. RPBE has no dispersion term, so can put a state that dispersion binds, as it does a large adsorbed molecule, far too high. The methods' agreement is therefore also counted without it."], "members": [{"member": "to *Si (a back bond)", "note": "Its own record lists a doubt. A search for the etchant's first reaction there has a record of its own.", "r²SCAN+rVV10": -4.81, "HSE06-D3(BJ)": -4.55, "rev-vdW-DF2": -4.48, "RPBE": -3.87}, {"member": "to *SiH (a chain bond)", "note": "Its own record lists a doubt. A search for the etchant's first reaction there has a record of its own.", "r²SCAN+rVV10": -4.2, "HSE06-D3(BJ)": -4.0, "rev-vdW-DF2": -3.84, "RPBE": -2.97}], "agreement": {"margin": 0.03, "all methods but RPBE": {"on_each_member's_sign": {"agree": 2, "disagree": 0}, "on_each_pair's_order": {"agree": 1, "disagree": 0}}, "all methods": {"on_each_member's_sign": {"agree": 2, "disagree": 0}, "on_each_pair's_order": {"agree": 1, "disagree": 0}}, "HSE06-D3(BJ) against r²SCAN+rVV10": {"on_each_member's_sign": {"agree": 2, "disagree": 0}, "on_each_pair's_order": {"agree": 1, "disagree": 0}, "mean_difference": 0.23, "mean_absolute_difference_as_percent_of_the_mean_size": 5.1, "mean_absolute_difference_in_changes_between_members_as_percent_of_their_mean_size": 9.8}, "rev-vdW-DF2 against r²SCAN+rVV10": {"on_each_member's_sign": {"agree": 2, "disagree": 0}, "on_each_pair's_order": {"agree": 1, "disagree": 0}, "mean_difference": 0.345, "mean_absolute_difference_as_percent_of_the_mean_size": 7.7, "mean_absolute_difference_in_changes_between_members_as_percent_of_their_mean_size": 4.9}, "RPBE against r²SCAN+rVV10": {"on_each_member's_sign": {"agree": 2, "disagree": 0}, "on_each_pair's_order": {"agree": 1, "disagree": 0}, "mean_difference": 1.08, "mean_absolute_difference_as_percent_of_the_mean_size": 24.1, "mean_absolute_difference_in_changes_between_members_as_percent_of_their_mean_size": 47.5}}}]}